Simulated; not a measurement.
{"formula": "Ca2N", "space_group": "R-3m", "property": "relaxed structure and ground state", "method": {"name": "rev-vdW-DF2", "program": "VASP 6.6.1", "in_general": "The crystal is relaxed with density functional theory in VASP, a plane-wave PAW code, using rev-vdW-DF2, a nonlocal van der Waals functional, with spin. DFT starts from a learned potential's guess (PET-MAD or PET-OMat) where that lies near the starting structure, and from the starting structure too where the guess goes far. A few collinear magnetic orders are tried wherever a moment survives, and the relaxation keeps the starting symmetry unless such an order lowers it. All this is at 0 K, for perfectly ordered crystals, without zero-point energy, spin–orbit coupling or a Hubbard U. VASP gives the energies, forces and stresses, and our own optimiser moves the atoms and the cell, with the stress corrected for the finite cutoff."}, "structure": {"cell": {"a": 3.573, "c": 18.983}, "sites": [["Ca", "6c", 0, 0, 0.2675], ["N", "3a", 0, 0, 0]], "relaxed_in": "rev-vdW-DF2", "starting_structure": "a measured one from the Crystallography Open Database", "before_relaxation": {"space_group": "R-3m", "cell": {"a": 3.627, "c": 18.972}, "sites": [["Ca", "6c", 0, 0, 0.2663], ["N", "3a", 0, 0, 0]]}}, "values": {"volume_Å3_per_atom": 23.31, "density_g_per_cm3": 2.24, "formation_energy_eV_per_atom": -0.898, "band_gap_eV": 0.0, "magnetic_order": "none"}, "measured": ["Measured at 298 K: a = 3.627 Å and c = 18.972 Å (Baker et al., Acta Crystallographica E, 2001; COD 2200084). The relaxed volume is 2.9% smaller. In the measured cell, the relaxed fractional coordinates put every atom within 0.03 Å of its measured place."], "notes_on_the_results": {"notes": ["Relaxed Ca₂N: space group R-3m, 3 atoms in the primitive cell, 23.31 Å³ per atom, 2.24 g/cm³", "Neighbours: Ca has 3 N at 2.41 Å [CaN₃, with angles of 96°]. N has 6 Ca at 2.41 Å [NCa₆ octahedron, angles 84 to 96°]. The shortest Ca–Ca distance is 3.24 Å.", "The strongest bonds, judged by their lengths, form layers, and the shortest contact between those is Ca–Ca at 4.35 Å.", "Formation energy: −0.898 eV per atom, from fcc Ca (space group Fm-3m) and N₂ molecules.", "Magnetism: no moments survive from a start with parallel spins. The first, coarse run had moments, which died in the relaxation.", "Band gap (rev-vdW-DF2): none, so it is a metal. The density of states at the Fermi level, averaged over about 0.1 eV, is 0.31 per eV per atom."]}, "run_times": {"this_calculation": ["VASP, rev-vdW-DF2 single point (3 atoms, 64 k-points, spin-polarised, light settings): 15 s on 16 vCPUs (AMD EPYC).", "The learned potential PET-OMat, finite-difference Hessian to precondition DFT's relaxation, 2 runs (3 atoms): 7 to 11 s each on 4 vCPUs.", "VASP, rev-vdW-DF2 relaxation, 2 runs (3 atoms): 2.5 min (256 k-points, spin-polarised, 5 steps) and 2.6 min (1,728 k-points, 3 steps) on 16 vCPUs (AMD EPYC).", "VASP, rev-vdW-DF2 single point with band energies (3 atoms, 784 k-points, bands at 180 k-points): 44 s on 16 vCPUs (Intel Xeon).", "Together these used 99 vCPU-minutes."]}}